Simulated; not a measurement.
{"formula": "Rb4Ge(P2Se6)2", "space_group": "Pca2_1", "property": "relaxed structure and ground state", "method": {"name": "revPBE+D3", "program": "dft", "in_general": "The crystal is relaxed with density functional theory in a plane-wave PAW code, using revPBE+D3, with spin. That is revPBE, a GGA functional, with the D3(BJ) correction for dispersion forces. DFT starts from a learned potential's guess (PET-MAD or PET-OMat) where that lies near the starting structure, and from the starting structure too where the guess goes far. A few collinear magnetic orders are tried wherever a moment survives, and the relaxation keeps the starting symmetry unless such an order lowers it. All this is at 0 K, for perfectly ordered crystals, without zero-point energy, spin–orbit coupling or a Hubbard U."}, "structure": {"cell": {"a": 14.015, "b": 7.17, "c": 24.081}, "sites": [["Rb", "4a", 0.0256, 0.2138, 0], ["Rb", "4a", 0.1149, 0.3102, 0.3998], ["Rb", "4a", 0.1591, 0.6865, 0.1334], ["Rb", "4a", 0.1916, 0.68, 0.7728], ["Ge", "4a", 0.0894, 0.1435, 0.6936], ["P", "4a", 0.0383, 0.755, 0.3079], ["P", "4a", 0.1095, 0.1883, 0.843], ["P", "4a", 0.1135, 0.3601, 0.5626], ["P", "4a", 0.2167, 0.1208, 0.5753], ["Se", "4a", 0.0148, 0.7324, 0.0209], ["Se", "4a", 0.0492, 0.9792, 0.2394], ["Se", "4a", 0.048, 0.4821, 0.2689], ["Se", "4a", 0.0746, 0.4488, 0.6526], ["Se", "4a", 0.1049, 0.921, 0.8828], ["Se", "4a", 0.1176, 0.9121, 0.6237], ["Se", "4a", 0.1457, 0.4307, 0.8916], ["Se", "4a", 0.1396, 0.817, 0.3721], ["Se", "4a", 0.1697, 0.2034, 0.1312], ["Se", "4a", 0.1944, 0.5853, 0.5251], ["Se", "4a", 0.2092, 0.1824, 0.7641], ["Se", "4a", 0.2524, 0.0147, 0.4947]], "relaxed_in": "revPBE+D3", "starting_structure": "a measured one from the Crystallography Open Database", "before_relaxation": {"space_group": "Pca2_1", "cell": {"a": 14.188, "b": 7.357, "c": 24.291}, "sites": [["Rb", "4a", 0.0294, 0.2111, 0], ["Rb", "4a", 0.1237, 0.3074, 0.3995], ["Rb", "4a", 0.1662, 0.6952, 0.1264], ["Rb", "4a", 0.1766, 0.6883, 0.7736], ["Ge", "4a", 0.08, 0.1574, 0.6939], ["P", "4a", 0.0488, 0.7488, 0.3057], ["P", "4a", 0.096, 0.1982, 0.841], ["P", "4a", 0.108, 0.3542, 0.5614], ["P", "4a", 0.2109, 0.1284, 0.5774], ["Se", "4a", 0.0144, 0.7388, 0.0187], ["Se", "4a", 0.0558, 0.9624, 0.2372], ["Se", "4a", 0.0603, 0.4869, 0.2678], ["Se", "4a", 0.0669, 0.4436, 0.649], ["Se", "4a", 0.0948, 0.941, 0.881], ["Se", "4a", 0.1139, 0.9334, 0.6271], ["Se", "4a", 0.1322, 0.4314, 0.8887], ["Se", "4a", 0.1488, 0.8162, 0.3677], ["Se", "4a", 0.1784, 0.2152, 0.1311], ["Se", "4a", 0.1843, 0.5721, 0.5247], ["Se", "4a", 0.1934, 0.1947, 0.7644], ["Se", "4a", 0.2451, 0.0124, 0.5003]]}}, "values": {"volume_Å3_per_atom": 28.81, "density_g_per_cm3": 4.08, "formation_energy_eV_per_atom": -0.523, "band_gap_eV": 1.28, "least_direct_gap_eV": 1.28, "magnetic_order": "none"}, "measured": ["The calculation began from the structure of COD 4119042 (Morris et al., Journal of the American Chemical Society, 2012, doi:10.1021/ja309386e)."], "notes_on_the_results": {"notes": ["Relaxed Rb₄Ge(P₂Se₆)₂: space group Pca2_1, 84 atoms in the primitive cell, 28.81 Å³ per atom, 4.08 g/cm³", "Neighbours: Rb1 and Rb2 have 10 Se at 3.43 to 4.23 Å [1 more Se at 4.62 to 4.63 Å]. Rb3 has 9 Se at 3.40 to 4.13 Å, 1 Rb at 3.96 Å and 1 Ge at 3.96 Å [1 more Se at 4.27 Å]. Rb4 has 11 Se at 3.39 to 4.30 Å, 1 Rb at 3.96 Å and 1 Ge at 4.09 Å. Ge has 4 Se (3 at 2.40 and 1 at 2.41 Å) [GeSe₄ tetrahedron, angles 102 to 117°]. P1, P2, P3 and P4 have 3 Se at 2.14 to 2.36 Å and 1 P at 2.26 to 2.27 Å. Se1, Se3 and Se8 have 1 P at 2.15 to 2.17 Å and 4 Rb at 3.40 to 3.92 Å. Se2 has 1 P at 2.31 Å, 1 Ge at 2.40 Å (P–Se–Ge 91°) and 3 Rb (1 at 3.65, 1 at 4.24 and 1 at 4.30 Å). Se4 and Se6 have 1 P at 2.32 to 2.35 Å, 1 Ge at 2.40 to 2.41 Å (P–Se–Ge 90 to 97°) and 3 Rb at 3.45 to 4.13 Å. Se5, Se9 and Se10 have 1 P at 2.14 to 2.17 Å and 3 Rb at 3.39 to 3.77 Å. Se7 has 1 P at 2.16 Å and 4 Rb (1 at 3.43, 2 at 3.47 and 1 at 4.10 Å). Se11 has 1 P at 2.36 Å, 1 Ge at 2.40 Å (P–Se–Ge 99°) and 3 Rb (1 at 3.58, 1 at 3.62 and 1 at 4.20 Å). Se12 has 1 P at 2.14 Å and 4 Rb (2 at 3.43 to 3.66 and 2 at 4.23 to 4.27 Å). The shortest Rb–P distance is 3.83 Å.", "DFT ends in this structure both from the starting structure and from a learned potential's guess.", "Formation energy: −0.523 eV per atom, from bcc Rb (space group Im-3m), Ge (space group Fd-3m), black P (space group Cmce; measured enthalpies usually start from red P or else from white P, which lies higher) and trigonal Se (space group P3_121).", "Magnetism: no moments survive from a start with parallel spins.", "Band gap (revPBE+D3): 1.28 eV, direct, at a point near k = (0, 0.2, 0). The valence bands are as high at a point near k = (0, 0.08, 0), to within 0.01 eV. Here k is in the reciprocal axes of the conventional cell."]}, "run_times": {"this_calculation": ["The learned potential PET-MAD, first guess at the structure, which DFT may not use (84 atoms): 20 s on 4 vCPUs (AMD EPYC).", "revPBE+D3 single point, 3 runs (84 atoms): from 85 s (6 k-points, spin-polarised) to 2.1 min (16 k-points) on 16 vCPUs, summing to 5.2 min.", "revPBE+D3 relaxation, 2 runs (84 atoms): 74 s (4 k-points, 8 steps) and 1.9 min (6 k-points, 9 steps) on 16 vCPUs (AMD EPYC).", "revPBE+D3 single point with band energies, 2 runs (84 atoms, 6 k-points): 98 s (bands at 12 k-points) and 5.3 min (bands at 49 k-points) on 16 vCPUs.", "s-dftd3, D3 dispersion energies at several volumes (84 atoms): 1 s on 4 vCPUs (AMD EPYC).", "Together these used 4.1 vCPU-hours."]}}